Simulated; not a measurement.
{"fragment": "PF", "formula": "PF", "face": "Ru(0001)", "about": "Part of a network of reactions for the thermal atomic layer deposition of Ru on itself. The slab was cut from the crystal at rev-vdW-DF2's lattice (a = 2.711, c = 4.276 Å), and is 6.4 Å thick, with its lowest 50% of atoms held. In rev-vdW-DF2's tests of this slab with Cl, CO and an adatom, a finer k-mesh than the energies' moved an energy of adsorption by up to 0.01 eV (0.5%), a wider cell (where the site was the same) by 0.01 eV (0.6%), and more held layers by 0.07 eV (3.3%), where the percentages are of those energies' mean size.", "method": "Plane-wave PAW DFT. rev-vdW-DF2 made the structures and vibrations, from starts that learned potentials proposed, and r²SCAN+rVV10, optB88-vdW and RPBE are single points on those structures. optB88-vdW is close kin to rev-vdW-DF2, so their agreement shows little, and RPBE has no dispersion, so it binds large fragments too weakly. A star marks what is adsorbed. Each fragment is alone in its cell on a clean face, where a film that grows is crowded and rough. Energies are electronic, with no zero-point energy unless they say so. The slab is Ru64, with its lowest 32 atoms held, in a cell of 1.02 nm² by 22.5 Å, with a dipole correction. Its k-mesh is 2×2 shifted for structures and 3×3 shifted for energies, which are extrapolated from a Gaussian smearing of 0.2 eV. Each energy had a search for lower electronic states. rev-vdW-DF2's also tested for a magnet, and the other methods have spin only where it found one. Free molecules and solids were relaxed in rev-vdW-DF2 too, in cells and meshes of their own, and each method has one cutoff for them and the slab. Atoms count as bonded within 1.22 times the sum of their covalent radii plus 0.1 Å, and hollows of different stacking aren't told apart. Wavenumbers are with the slab held still, so by the reduced mass the stretch of a bond to one of its atoms is too low, by up to about half where that atom is much the lighter.", "search": "The learned potential PET-MAD relaxed 40 starts, which were made by docking it at random sites. It then tried 16 changes to the lowest. Another learned potential relaxed 48 more starts. DFT relaxed 2 of the proposed structures.", "known_errors": ["Against 9 binding energies of H, O and small molecules on Ru, Rh and Ir, derived from measurements, the mean absolute error was 0.33 eV (29% of the mean size) in rev-vdW-DF2, 0.49 (43%) in r²SCAN+rVV10, 0.33 (29%) in optB88-vdW and 0.29 (25%) in RPBE. In rev-vdW-DF2, all of them were too strong. RPBE's error is mostly that of NH₃ and two alkanes, which it binds too weakly or not at all. In rev-vdW-DF2, 7 differences between them of over 0.2 eV (0.61 on average) were 25% off, and 100% had the right sign. So rev-vdW-DF2 missed our pass mark (0.2 eV and 25%, with differences under 50% off and 85% right in sign). Trends between faces are barely tested. No measured case had a halogen, a precursor or a large ligand, or was on Mo or a compound.", "A random 75 early fragments were searched again, about three times as hard and from another seed. In rev-vdW-DF2 that found a state over 0.1 eV lower (3% of a mean formation energy) in 6 of them, by at most 0.8 eV. The larger ones among them had had about 50 to 65 starts on PET-MAD, where later ones have 112."], "first_starts_that_became_something_else_on_PET-MAD": {"F* + P*": 7}, "formation_energy_eV": {"reaction": "HF(g) + PH3(g) → PF* + 2 H2(g)", "rev-vdW-DF2": -2.69, "r²SCAN+rVV10": -2.92, "optB88-vdW": -2.62, "RPBE": -2.05, "range": "0.87 eV, 34% of their mean size (0.30 eV without RPBE)", "signs": "agree"}, "in_rev-vdW-DF2": {"bonded": "P to 3 Ru", "bonds_to_the_slab_Å": {"P2–Ru(s)": [2.27, 2.27, 2.27]}, "own_bonds_Å": {"F1–P2": 1.6}, "bader_charge_e": -0.13, "bader_charges_e": {"F1": -0.79, "P2": 0.65}, "work_function_eV": {"clean": 5.3, "with_it": 5.46}, "d_band_centre_of_the_bonded_atoms_when_clean_eV": -1.46, "largest_move_of_a_slab_atom_Å": 0.12, "wavenumbers_cm-1": "100 101 260 262 279 798", "poses_and_their_eV_above_it_on_the_structures_mesh": [["P to 3 Ru", 0.0], ["P to 3 Ru", 0.25]], "structure_Å": "F1 0.00 0.00 3.20; P2 -0.02 0.00 1.60; Ru(s) -1.46 -0.83 0.06; Ru(s) 1.42 -0.83 0.06; Ru(s) -0.02 1.67 0.06"}, "run_times": ["a search for a fragment's poses with the learned potential PET-MAD (66 atoms): 92 s on 16 vCPUs (AMD EPYC).", "relaxations with a learned potential, and not DFT (66 atoms): 6 s on one shared H100.", "rev-vdW-DF2 relaxation of a slab, 3 runs (64 to 66 atoms): 29 to 56 s each on 16 vCPUs (AMD EPYC).", "rev-vdW-DF2 single point on a slab, with a search for lower electronic states, 3 runs (64 to 66 atoms): 16 to 310 s each on 16 vCPUs (AMD EPYC).", "r²SCAN+rVV10 single point on a slab, with a search for lower electronic states, 2 runs (64 to 66 atoms): 130 to 212 s each on 16 vCPUs (AMD EPYC).", "optB88-vdW single point on a slab, with a search for lower electronic states, 2 runs (64 to 66 atoms): 32 to 53 s each on 16 vCPUs (AMD EPYC).", "RPBE single point on a slab, with a search for lower electronic states, 2 runs (64 to 66 atoms): 24 to 42 s each on 16 vCPUs (AMD EPYC).", "rev-vdW-DF2 force constants of an adsorbate by finite differences in the DFT code (66 atoms): 215 s on 16 vCPUs (AMD EPYC)."]}